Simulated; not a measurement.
{"about": "The threshold displacement energy is the least kinetic energy that one atom of a crystal has to be given for a defect to be left behind. It decides which ions and electrons damage the crystal in plasma etching, ion implantation and electron microscopy, and it depends strongly on the direction of the kick.", "case": "Sb, bonded to 4 Ga, in GaSb (zinc blende structure), kicked in one direction (random direction 4, along [1 0.08 0.09], 55° from pointing at a bonded neighbour)", "series": ["Displacing Sb, bonded to 4 Ga, in GaSb (zinc blende structure), as the kick's direction (indexed in cubic axes) changes", "Displacing an atom X, bonded to 4 A, in crystals AX of the zinc blende structure, with the kick's direction fixed (random direction 4, along [1 0.08 0.09], 55° from pointing at a bonded neighbour), as the crystal changes"], "method": "Born–Oppenheimer molecular dynamics in r²SCAN, in VASP (plane waves to 300 eV, the PAW files Ga, Sb, one mean-value k-point, no spin, and Gaussian smearing of 0.1 eV), in a cell of 144 atoms at the lattice constants of r²SCAN. One atom of the relaxed crystal is given the kick, and our own velocity Verlet integrator moves the atoms on VASP's forces. Friction on the half of the atoms that lie farthest from the kick stands in for the rest of the crystal. A trajectory ends once every atom is back on a site of its own element, though not necessarily its first one, or once the damage has stopped changing. What is left is then relaxed, and counts as damage if an atom is still out of place and the cell lies over 0.5 eV above the perfect one. The kick is raised in strides of 20%, or more while no atom gets far, and the first stride that leaves damage is halved. Where an atom first went over 1.8 bonds and came back, at under two thirds of the threshold, the kicks 9.5% on either side are tried too. In this direction the damage was watched three times as long as in others, since that of one kick had healed, or seemed to change, after the usual time.", "limits": "The nuclei are classical and start at rest, with no thermal or zero-point motion, which would blur the threshold. The electrons stay in their lowest state without spin, so excited states and doping play no part. The cell as a whole is neutral, though a vacancy and an interstitial in it can take opposite charges. Damage counts as lasting if it's still there at the end, however small the barrier to its healing, so much of it may not survive at room temperature. A stronger kick doesn't always leave more damage, and a narrow window of damage can be missed between the kicks that were tried, or below them.", "tests_of_the_method": "The cell's size, the friction and the rules for ending a trajectory were tested without DFT, on 180 thresholds in eight classical models of Si, diamond, SiC, GaN, CdTe, quartz and MgO, against longer runs in cells of about 4,000 atoms with no friction, and with the damage relaxed in both. Of the thresholds for any damage, 60% were the same and 86% within 20%, but 8% differed by over a factor of 1.5, and those for a vacancy and an interstitial did about as well. In the same models a search in steps of 9.5% found a lower window of damage in a tenth of the cases, a median 30% lower. The PAW files' errors at short range are from two free atoms' energy in r²SCAN, in VASP at 400 eV, less that with all electrons, in PySCF. Of 24 relaxed vacancy–interstitial pairs that were drawn at random (in Al2O3, AlN, GaAs, Ge, MgO, Si3N4, SiC, SiGe, SiO2), and run for 0.5 ps at about 250 K, 24 lasted. ", "lab_check": "In tetrahedral semiconductors this method passed its check against measurements. It sets r²SCAN's least threshold for a vacancy and an interstitial, over 10 to 16 directions, against one study's least threshold for each atom, as measured by irradiation with electrons: Si in Si, 10.4 against 12.9 eV (−19%, Loferski and Rappaport, Phys. Rev. 111, 432 (1958)); Ge in Ge, 9.52 against 14.5 eV (−34%, Loferski and Rappaport, Phys. Rev. 111, 432 (1958)); C in diamond, 31.1 against 35 eV (−11%, Phys. Rev. B 14, 3690 (1976)); C in SiC (3C), 18 against 21 eV (−14%, Limoge, C. R. Physique 9, 370 (2008)); As in GaAs, 10.4 against 10 eV (+4%, Barry et al., IEEE Trans. Nucl. Sci. 37, 1726 (1990)); P in InP, 10.4 against 8 eV (+30%, Massarani and Bourgoin, Phys. Rev. B 34, 2470 (1986)); Ga in GaN, 23.7 against 19 eV (+25%, IEEE Trans. Nucl. Sci. (2002)). The median error is 19%, against a pass mark of 25%. Of the 13 pairs whose measured values differ by a factor of 1.5 or more, 11 are in the right order, against a mark of 80%, and the error in their log ratios is 32% of those ratios' size, against a mark of 50%. Our rule for an empty site was changed after InP's first results had been seen. That is 7 of the 14 atoms that were planned, and the rest were left out for their cost and their little use in chips. Indium in InP wasn't among them, as its two measurements disagree (3 to 4 eV, and 6.7), but our 10.4 eV is at least 55% over both, and with 6.7 the pairs' order would just miss its mark. Our damage may be among any element and has to last only a picosecond or less, whereas a measurement is put down to one element, and sees only defects that last far longer.", "crystal_in_r²SCAN": {"name": "GaSb (zinc blende structure)", "axes_in_which_directions_are_indexed_Å": {"a": [6.133, 0.0, 0.0], "b": [0.0, 6.133, 0.0], "c": [0.0, 0.0, 6.133]}, "volume_per_atom_Å³": 28.84, "masses_Da": {"Ga": 69.72, "Sb": 121.76}, "shortest_distance_between_the_supercell's_images_Å": 17.9, "the_struck_atom's_bonds_Å": {"Ga": [2.66, 2.66, 2.66, 2.66]}, "the_struck_atom's_Bader_charge": -0.31, "mean_Bader_charges": {"Ga": 0.31, "Sb": -0.31}}, "direction": {"name": "random direction 4, along [1 0.08 0.09], 55° from pointing at a bonded neighbour", "unit_vector": [0.992, 0.084, 0.091], "atoms_near_its_line": [{"element": "Ga", "ahead_Å": 1.51, "aside_Å": 2.18}, {"element": "Ga", "ahead_Å": 1.53, "aside_Å": 2.17}, {"element": "Ga", "ahead_Å": 4.83, "aside_Å": 1.58}]}, "threshold_displacement_energy_in_r²SCAN": {"for_any_lasting_damage": {"eV": 12.5, "between_eV": [11.9, 13.1]}, "for_a_vacancy_and_an_interstitial": {"eV": 16.4, "between_eV": [15.7, 17.2]}, "about": "Each is the middle of the two kicks that it lies between. The second needs an empty site: one that is left over when as many sites as possible are each given an atom of their own, within 0.8 of their shortest bond, or 0.65 for an atom of another element that has a nearer site. The second is usually sought up to three times the first, or 153 eV. The first also counts switched bonds and swapped atoms, if they cost over 0.5 eV. Either counts damage among any of the crystal's elements, and not only the struck one."}, "kicks_tried_in_r²SCAN": [{"kick_eV": 6.91, "outcome": "no damage: the crystal healed", "farthest_move_of_the_struck_atom_Å": 1.91, "most_kinetic_energy_of_another_atom_eV": 0.8, "fs": 268, "steps": 43, "drift_in_energy_as_percent_of_the_kick": 0.1}, {"kick_eV": 8.29, "outcome": "no damage: the crystal healed", "farthest_move_of_the_struck_atom_Å": 2.36, "most_kinetic_energy_of_another_atom_eV": 1.3, "fs": 385, "steps": 63, "drift_in_energy_as_percent_of_the_kick": 0.4}, {"kick_eV": 9.95, "outcome": "no damage: the crystal healed", "farthest_move_of_the_struck_atom_Å": 3.01, "most_kinetic_energy_of_another_atom_eV": 0.7, "fs": 588, "steps": 90, "drift_in_energy_as_percent_of_the_kick": -0.2}, {"kick_eV": 11.9, "outcome": "no damage: the crystal healed", "farthest_move_of_the_struck_atom_Å": 3.45, "most_kinetic_energy_of_another_atom_eV": 1.5, "fs": 776, "steps": 122, "drift_in_energy_as_percent_of_the_kick": -0.2}, {"kick_eV": 13.1, "outcome": "damage with no empty site (atoms on another element's site: 1 Ga and 1 Sb)", "farthest_move_of_the_struck_atom_Å": 3.76, "most_kinetic_energy_of_another_atom_eV": 0.9, "stored_energy_eV": 1.4, "fs": 3214, "steps": 445, "drift_in_energy_as_percent_of_the_kick": -0.5}, {"kick_eV": 14.3, "outcome": "damage with no empty site (atoms on another element's site: 1 Ga and 1 Sb)", "farthest_move_of_the_struck_atom_Å": 4.52, "most_kinetic_energy_of_another_atom_eV": 1.0, "stored_energy_eV": 1.4, "fs": 3013, "steps": 420, "drift_in_energy_as_percent_of_the_kick": -0.7}, {"kick_eV": 15.7, "outcome": "damage with no empty site (atoms between sites or sharing one: 2 Sb; atoms on another element's site: 1 Ga)", "farthest_move_of_the_struck_atom_Å": 5.78, "most_kinetic_energy_of_another_atom_eV": 1.4, "stored_energy_eV": 3.61, "fs": 3471, "steps": 483, "drift_in_energy_as_percent_of_the_kick": -0.6}, {"kick_eV": 17.2, "outcome": "damage (empty sites: 1 Sb; atoms between sites or sharing one: 1 Ga and 1 Sb)", "farthest_move_of_the_struck_atom_Å": 6.1, "most_kinetic_energy_of_another_atom_eV": 2.3, "stored_energy_eV": 6.5, "fs": 2119, "steps": 306, "drift_in_energy_as_percent_of_the_kick": -0.4}], "course_of_the_weakest_damaging_kick_in_r²SCAN": {"kick_eV": 13.1, "columns": ["fs", "the struck atom's distance from its site, Å", "its kinetic energy, eV", "the cell's potential energy, eV"], "rows": [[7.68, 0.35, 12.54, 0.55], [10.2, 0.46, 12.15, 0.93], [15.38, 0.68, 11.15, 1.88], [23.63, 1.01, 9.41, 3.34], [35.83, 1.46, 7.46, 4.5], [53.03, 2.01, 5.85, 5.54], [76.78, 2.68, 4.06, 7.49], [116.12, 3.41, 0.98, 9.11], [176.12, 3.75, 0.02, 10.25], [258.62, 3.57, 0.46, 10.24], [386.12, 3.69, 0.04, 9.27], [573.62, 2.84, 0.19, 8.44], [866.12, 2.26, 0.08, 7.28], [1293.57, 2.23, 0.17, 4.08], [1938.57, 2.32, 0.04, 3.52], [2906.07, 2.41, 0.19, 2.66]], "highest_potential_energy": {"eV": 10.95, "as_percent_of_the_kick": 84, "fs": 206.1, "the_struck_atom's_distance_from_its_site_Å": 3.74}, "most_kinetic_energy_of_another_atom": {"element": "Sb", "eV": 0.93, "fs": 1263.6}, "closest_approaches_Å": {"Ga–Ga": 2.19, "Ga–Sb": 2.28, "Sb–Sb": 2.54}, "error_of_the_PAW_files_for_two_free_atoms_that_close_as_percent_of_the_kick": {"Ga–Ga": 0.0}}, "what_it_leaves_in_r²SCAN": {"kick_eV": 13.1, "the_struck_atom_ends": "on a site of Ga, 2.4 Å from its start", "empty_sites": [], "atoms_out_of_place": 2, "those_atoms": [{"atom": "another Ga (number 42)", "moved_Å": 2.92, "nearest_site": "Sb", "from_that_site_Å": 0.27, "neighbours_Å": [["Ga", 2.43], ["Ga", 2.43], ["Ga", 2.43], ["Sb", 2.71]]}, {"atom": "the struck Sb (number 1)", "moved_Å": 2.45, "nearest_site": "Ga", "from_that_site_Å": 0.21, "neighbours_Å": [["Ga", 2.71], ["Sb", 2.86], ["Sb", 2.86], ["Sb", 2.86]]}], "atoms_that_took_a_like_atom's_site": 0, "stored_energy_eV": 1.4, "stored_as_percent_of_the_kick": 11}, "what_the_weakest_kick_that_empties_a_site_leaves_in_r²SCAN": {"kick_eV": 17.2, "the_struck_atom_ends": "on another site of its own element, 5.8 Å from its start", "empty_sites": [{"element": "Sb", "from_the_struck_atom's_site_Å": 0.0}], "atoms_out_of_place": 2, "those_atoms": [{"atom": "another Sb (number 27)", "moved_Å": 2.38, "nearest_site": "Ga", "from_that_site_Å": 1.63, "from_the_nearest_empty_site_or_its_periodic_image_Å": 8.41, "shares_that_site_with_number": 20, "neighbours_Å": [["Ga", 2.52], ["Sb", 2.79], ["Sb", 2.8], ["Ga", 3.25]]}, {"atom": "another Ga (number 20)", "moved_Å": 1.08, "nearest_site": "Ga", "from_that_site_Å": 1.08, "from_the_nearest_empty_site_or_its_periodic_image_Å": 8.27, "shares_that_site_with_number": 27, "neighbours_Å": [["Sb", 2.52], ["Sb", 2.55], ["Sb", 2.58]]}], "atoms_that_took_a_like_atom's_site": 1, "stored_energy_eV": 6.5, "stored_as_percent_of_the_kick": 38}, "energies_by_method": {"about": "Single points in VASP, without spin, on the r²SCAN structures from the kick of 13.1 eV, each less the perfect cell's energy in the same method. They show how far the methods agree on the energies behind the threshold, and aren't thresholds themselves.", "potential_energy_of_its_highest_frame": {"r²SCAN": {"eV": 10.95}, "PBEsol": {"eV": 9.31, "percent_over_r²SCAN": -15.0}, "RPBE": {"eV": 9.57, "percent_over_r²SCAN": -12.6}, "HSE06": {"eV": 11.38, "percent_over_r²SCAN": 4.0}, "with_other_settings": {"r²SCAN on four k-points": {"eV": 10.94, "percent_over_r²SCAN": -0.1}, "r²SCAN at 500 eV, with the PAW files Ga_d_GW, Sb_d_GW": {"eV": 10.9, "percent_over_r²SCAN": -0.4}}, "the_methods_agree_on_its_sign": true}, "energy_stored_in_the_relaxed_damage": {"r²SCAN": {"eV": 1.4}, "PBEsol": {"eV": 1.22, "percent_over_r²SCAN": -13.1}, "RPBE": {"eV": 1.25, "percent_over_r²SCAN": -10.4}, "HSE06": {"eV": 1.55, "percent_over_r²SCAN": 10.8}, "with_other_settings": {"r²SCAN on four k-points": {"eV": 1.41, "percent_over_r²SCAN": 0.8}, "r²SCAN at 500 eV, with the PAW files Ga_d_GW, Sb_d_GW": {"eV": 1.38, "percent_over_r²SCAN": -1.4}}, "the_methods_agree_on_its_sign": true}, "spin": "In r²SCAN, a start from parallel moments on the atoms around the damage finds no lower state with spin."}, "projectiles_from_r²SCAN's_threshold_for_any_damage": {"about": "The least energy with which each could hand a free atom of this element 12.5 eV, in one head-on collision. These aren't a real ion's thresholds: it loses energy on its way in and pushes on several atoms at once, but in a compound can hand on more by way of another element's atom.", "ions_eV": {"H": 384.0, "He": 101.0, "B": 41.7, "F": 26.8, "Ar": 16.8, "As": 13.3, "Xe": 12.5}, "electron_keV": 474.0}, "repeats": [{"method": "r²SCAN, with the damage watched for three times the usual time, as it was in the main search, so that this is only a second run with the same settings", "about": "Its search began at the main one's two deciding kicks, and has the same steps of 9.5%, so a smaller change may not show. Even two runs of one kick with the same settings can end differently, as tiny differences grow, so a change needn't come from what was altered.", "threshold_for_any_lasting_damage_eV": 12.5, "percent_over_the_main_one": 0, "kicks_that_left_no_damage_eV": [11.9], "kicks_that_left_damage_eV": [13.1]}], "doubts": ["Some of these results are doubtful; see the notes after them."], "structures": {"about": "Lengths are in Å, positions are Cartesian, and atoms are counted from 0.", "primitive_cell": {"symbols": ["Ga", "Sb"], "cell": [[0.0, 3.0667, 3.0667], [3.0667, 0.0, 3.0667], [3.0667, 3.0667, 0.0]], "positions": [[3.0667, 0.0, 3.0667], [1.5333, 1.5333, 1.5333]]}, "struck_atom_of_the_primitive_cell": 1, "supercell_in_primitive_vectors": [[-5, 2, 2], [-2, 5, -1], [2, 1, -5]], "struck_atom_of_the_supercell": {"number": 1, "starts_at": [16.867, -10.733, -1.533]}, "supercell_after_the_kick_of_13.1_eV": {"symbols": ["Ga", "Sb", "Ga", "Sb", "Ga", "Sb", "Ga", "Sb", "Ga", "Sb", "Ga", "Sb", "Ga", "Sb", "Ga", "Sb", "Ga", "Sb", "Ga", "Sb", "Ga", "Sb", "Ga", "Sb", "Ga", "Sb", "Ga", "Sb", "Ga", "Sb", "Ga", "Sb", "Ga", "Sb", "Ga", "Sb", "Ga", "Sb", "Ga", "Sb", "Ga", "Sb", "Ga", "Sb", "Ga", "Sb", "Ga", "Sb", "Ga", "Sb", "Ga", "Sb", "Ga", "Sb", "Ga", "Sb", "Ga", "Sb", "Ga", "Sb", "Ga", "Sb", "Ga", "Sb", "Ga", "Sb", "Ga", "Sb", "Ga", "Sb", "Ga", "Sb", "Ga", "Sb", "Ga", "Sb", "Ga", "Sb", "Ga", "Sb", "Ga", "Sb", "Ga", "Sb", "Ga", "Sb", "Ga", "Sb", "Ga", "Sb", "Ga", "Sb", "Ga", "Sb", "Ga", "Sb", "Ga", "Sb", "Ga", "Sb", "Ga", "Sb", "Ga", "Sb", "Ga", "Sb", "Ga", "Sb", "Ga", "Sb", "Ga", "Sb", "Ga", "Sb", "Ga", "Sb", "Ga", "Sb", "Ga", "Sb", "Ga", "Sb", "Ga", "Sb", "Ga", "Sb", "Ga", "Sb", "Ga", "Sb", "Ga", "Sb", "Ga", "Sb", "Ga", "Sb", "Ga", "Sb", "Ga", "Sb", "Ga", "Sb", "Ga", "Sb"], "cell": [[12.2667, -9.2, -9.2], [12.2667, -9.2, 9.2], [-12.2667, -9.2, 9.2]], "positions": [[18.33, -12.17, -0.09], [18.29, -9.31, -2.93], [18.38, -15.33, 3.06], [16.89, -13.78, 1.51], [18.4, -18.4, 6.13], [16.86, -16.87, 4.6], [21.46, -15.33, 6.13], [19.92, -13.8, 4.6], [18.41, -21.47, 9.2], [16.87, -19.94, 7.67], [12.28, -9.19, -3.07], [10.72, -7.67, -4.6], [12.29, -12.27, 0.0], [10.75, -10.73, -1.53], [15.43, -9.28, -0.09], [13.8, -7.69, -1.5], [12.28, -15.32, 3.06], [10.74, -13.79, 1.53], [15.33, -12.27, 3.04], [13.82, -10.71, 1.52], [12.28, -18.4, 6.14], [10.75, -16.85, 4.6], [15.33, -15.33, 6.13], [13.81, -13.79, 4.59], [18.39, -12.26, 6.13], [16.86, -10.74, 4.59], [12.27, -21.48, 9.21], [10.75, -19.93, 7.68], [15.34, -18.41, 9.2], [13.81, -16.87, 7.67], [18.4, -15.34, 9.19], [16.86, -13.8, 7.66], [12.25, -24.54, 12.27], [10.72, -23.0, 10.74], [9.21, -9.2, -0.01], [7.67, -7.67, -1.53], [6.17, -15.31, 3.04], [4.59, -13.8, 1.53], [9.21, -12.26, 3.06], [7.67, -10.73, 1.53], [12.27, -9.22, 3.06], [10.74, -7.67, 1.53], [4.45, -20.09, 7.82], [4.53, -16.8, 4.54], [9.23, -15.29, 6.1], [7.66, -13.78, 4.6], [12.28, -12.26, 6.13], [10.73, -10.73, 4.61], [15.34, -9.2, 6.12], [13.79, -7.67, 4.59], [9.22, -18.45, 9.25], [7.75, -16.78, 7.74], [12.27, -15.34, 9.2], [10.74, -13.79, 7.67], [15.33, -12.28, 9.2], [13.81, -10.73, 7.67], [9.2, -21.47, 12.27], [7.65, -19.97, 10.74], [12.27, -18.41, 12.27], [10.74, -16.86, 10.74], [3.06, -12.27, 3.07], [1.54, -10.73, 1.53], [6.14, -9.2, 3.07], [4.6, -7.67, 1.53], [9.2, -6.15, 3.07], [7.67, -4.6, 1.54], [3.02, -15.32, 6.18], [1.52, -13.8, 4.6], [6.12, -12.25, 6.14], [4.59, -10.73, 4.6], [9.2, -9.2, 6.13], [7.66, -7.67, 4.61], [6.08, -15.32, 9.25], [4.59, -13.79, 7.67], [9.19, -12.26, 9.2], [7.67, -10.73, 7.67], [12.27, -9.21, 9.2], [10.74, -7.67, 7.67], [6.14, -18.4, 12.26], [4.57, -16.9, 10.73], [9.19, -15.34, 12.28], [7.67, -13.79, 10.74], [12.26, -12.27, 12.27], [10.74, -10.73, 10.73], [9.2, -18.4, 15.34], [7.66, -16.87, 13.8], [3.07, -6.14, 3.06], [1.53, -4.6, 1.54], [6.09, -3.11, 3.06], [4.6, -1.53, 1.53], [0.0, -12.26, 6.14], [-1.54, -10.74, 4.6], [3.07, -9.19, 6.14], [1.53, -7.66, 4.6], [6.13, -6.12, 6.13], [4.56, -4.6, 4.62], [-0.01, -15.33, 9.19], [-1.54, -13.8, 7.67], [3.06, -12.26, 9.22], [1.54, -10.73, 7.67], [6.13, -9.19, 9.2], [4.6, -7.66, 7.67], [9.2, -6.14, 9.2], [7.64, -4.6, 7.71], [3.07, -15.34, 12.26], [1.52, -13.8, 10.74], [6.12, -12.26, 12.28], [4.6, -10.73, 10.73], [9.2, -9.2, 12.26], [7.66, -7.67, 10.74], [6.13, -15.33, 15.33], [4.59, -13.8, 13.8], [9.21, -12.26, 15.34], [7.66, -10.73, 13.8], [6.13, -18.41, 18.39], [4.6, -16.87, 16.86], [3.02, -0.05, 3.06], [1.53, 1.54, 1.53], [0.01, -6.12, 6.14], [-1.54, -4.6, 4.6], [3.16, -2.97, 6.21], [1.53, -1.57, 4.62], [-3.07, -12.26, 9.2], [-4.6, -10.73, 7.66], [0.01, -9.19, 9.2], [-1.53, -7.67, 7.66], [3.07, -6.1, 9.2], [1.55, -4.58, 7.64], [0.0, -12.27, 12.27], [-1.52, -10.73, 10.73], [3.06, -9.2, 12.27], [1.55, -7.66, 10.73], [0.0, -15.34, 15.33], [-1.54, -13.81, 13.8], [3.07, -12.26, 15.34], [1.53, -10.73, 13.8], [3.06, -15.34, 18.39], [1.53, -13.8, 16.86], [-3.05, -6.12, 9.19], [-4.6, -4.6, 7.66], [-3.03, -9.16, 12.24], [-4.59, -7.67, 10.71], [-3.05, -12.31, 15.39], [-4.52, -10.79, 13.74]]}}, "notes_on_the_results": {"doubts": ["At 15.7 eV a site of Ga is filled only by an atom of Sb that is 0.57 bonds from it, and could also be called empty, so the threshold for a vacancy may rest on our rule for an empty site."]}, "run_times": ["r²SCAN relaxation of the crystal's own cell in VASP (2 atoms): 38 s on 16 vCPUs (AMD EPYC).", "r²SCAN relaxation in VASP (144 atoms): 487 s on 32 vCPUs (AMD EPYC).", "a leg of a r²SCAN trajectory in VASP, 32 runs (144 atoms): 208 to 3,725 s each on 32 vCPUs (AMD EPYC, Intel Xeon).", "r²SCAN relaxation after a trajectory, in VASP, 5 runs (144 atoms): 217 to 453 s each on 32 vCPUs (AMD EPYC, Intel Xeon).", "single points in VASP (r²SCAN, PBEsol, RPBE), 3 runs (144 atoms): 171 to 1,542 s each on 32 vCPUs (AMD EPYC).", "single point in VASP (r²SCAN), 7 runs (144 atoms): 269 to 4,452 s each on 32 vCPUs (AMD EPYC).", "single points in VASP (r²SCAN, HSE06), 3 runs (144 atoms): 1,754 to 3,536 s each on 32 vCPUs (AMD EPYC, Intel Xeon).", "r²SCAN single point in VASP, with Bader's charges by critic2 (144 atoms): 167 s on 32 vCPUs (Intel Xeon)."]}